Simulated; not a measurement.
{"formula": "Cs3Tb2DyS6", "space_group": "C2/m", "property": "point defect", "of": {"defect": "Cs on Tb's site"}, "method": {"name": "r²SCAN+rVV10 supercell at one k-point, searched from several starting structures in PBEsol, corrected for its size, and set against HSE06's band edges", "program": "VASP 6.6.1, with our DFT code for the band edges and the permittivity, and pydefect 0.10.1 for the correction", "known_error": "This sort of defect wasn't checked systematically, but donors' levels deeper than 0.1 eV were 0.4 eV from measured ones on average, and anion vacancies' 0.6 eV, and localised holes were up to 0.8 eV too deep; formation energies were 0.5 eV off for Schottky and Frenkel pairs, nearly all in halides, and a like calculation of neutral oxygen vacancies was 0.8 eV off."}, "notes": ["Charges from 0 to −2 were calculated, in a supercell of 48 atoms whose images lie 11.7 Å apart. There, at one mean-value k-point, away from Γ, VASP relaxed eight defect structures with PBEsol, and then, with r²SCAN+rVV10, the best at each charge that the defect held. A relaxation stops, often at its first step in the second functional, once it is predicted to gain under 4 meV more in the first or 8 meV in the second, and that gain is counted. One that runs out of steps may have up to 50 meV left. The size correction (after Kumagai and Oba) uses a static permittivity of 8.8 to 13.4 by axis.", "The remaining notes are on the crystal's structure and ground state.", "Tb and Dy are calculated as trivalent, with their 4f electrons held in the core, so those moments and levels are left out. Their PAW files are pslibrary's, regenerated with an added f projector that was set by agreement with VASP.", "The gap in r²SCAN+rVV10 is usually too narrow, but the 4f levels that are left out, above all Pr's and Tb's, can really lie inside a wide gap, and make the real one narrower still."], "caution": "Some of these results are doubtful; see the notes after them.", "structure": {"cell": {"a": 7.043, "b": 12.2, "c": 8.36, "beta": 106.31}, "sites": [["Cs", "2a", 0, 0, 0], ["Cs", "4g", 0, 0.3331, 0], ["Tb", "4h", 0, 0.1666, 0.5], ["Dy", "2d", 0, 0.5, 0.5], ["S", "4i", 0.2291, 0, 0.6835], ["S", "8j", 0.2271, 0.334, 0.6833]], "relaxed_in": "r²SCAN+rVV10", "starting_structure": "a calculated one from the Alexandria database"}, "values": {"host_band_gap_eV": 2.99, "stable_charges": [0, -1, -2], "further_charges_may_be_stable": true, "transition_levels": [{"charges": "0/-1", "above_valence_band_eV": null, "below_conduction_band_eV": null}, {"charges": "-1/-2", "above_valence_band_eV": 1.16, "below_conduction_band_eV": 1.83}], "formation_energy_with_fermi_level_at_valence_band_top_eV": {"0": null, "-1": 4.09, "-2": 5.25}, "formation_energy_with_fermi_level_in_mid_gap_eV": 2.25, "growth_for_these_energies": {"favours_the_defect": "most", "chemical_potentials_from_elements_at_0_K_eV": {"Cs": -1.86, "Tb": -5.93}, "in_equilibrium_with": ["solid CsTbS₂ from the Materials Project", "solid Cs₂S₂ (structure by analogy)"]}, "opposite_growth": {"chemical_potentials_from_elements_at_0_K_eV": {"Cs": 0.0, "Tb": -0.67}, "in_equilibrium_with": ["solid CsTbS₂ from the Materials Project", "solid TbS from the Materials Project"], "adds_to_formation_energy_eV": 3.4}, "unpaired_electrons_outside_4f_shells": {"-1": 1, "-2": 0}, "capture_of_a_carrier": {"charge_before": -1, "captures": "electron", "zero_phonon_line_eV": 1.83, "relaxation_energy_eV": 0.51, "mean_phonon_energy_meV": 20, "huang_rhys_factor": 25.6, "classical_barrier_to_nonradiative_capture_eV": 0.86, "emission_peak_if_radiative_eV": 1.32, "emission_width_at_300_K_eV": 0.39}}, "ground_state": {"method": "r²SCAN+rVV10", "program": "our DFT code", "energy_above_hull_meV_per_atom": 3, "magnetic_order_without_4f_moments": "none"}, "notes_on_the_results": {"notes": ["Aligned by the mean electrostatic potential, HSE06's valence-band top lies 0.37 eV below r²SCAN+rVV10's, and its conduction-band bottom 0.22 eV above r²SCAN+rVV10's, whose gap is 2.40 eV with the supercell's settings. The 4f electrons of Tb and Dy are held in the core, so any band edge, level or trapping that they would bring is left out. Unless it is said below, a deep level stays put while those edges move, so its depth changes by that edge's shift.", "The level (0/−1) isn't given: a further hole may well be held like the one before it, but this method can't show how deeply. At the level (−1/−2) the hole is localised on a single S (one with 4 Cs, 1 Dy and 1 Tb neighbours), though it is at the point of spreading. Its energy is taken from the orbital that it empties, in the distorted cell with that orbital filled, since r²SCAN would spread it out, and moves with the valence-band top from r²SCAN to HSE06. It isn't known whether the defect can turn positive.", "At a charge of −2, it has 6 S at 3.18 to 3.20 Å, where Tb had 6 S at 2.77 Å. At a charge of −1 the defect has the localised hole. 57% of its orbital is on one S, with 10% on one Cs and 9% on another S, up to 6.2 Å away. The first S's bond to Dy, of 2.71 Å, lengthens by 0.15 Å, its bond to Tb, of 2.74 Å, lengthens by 0.11 Å, and its 4 bonds to Cs, of 3.18 to 3.49 Å, change by between −0.11 and +0.10 Å.", "These energies put the crystal 3 meV per atom above its competing phases of other formulas, which is within the functional's error, so it is taken as level with them, which narrows the chemical potentials' range or fixes them.", "At a charge of −1 the defect can capture an electron from the conduction-band bottom, which frees 1.83 eV. The atoms then move, by 4.4 amu^½ Å in mass-weighted distance, and give 0.51 eV to phonons, so the emission peaks at 1.32 eV. Of that relaxation, 0.22 eV is the correction for the cell's size, mostly for the ions' polarisation beyond it. The motion and its forces are only those within the cell. By the forces that set off that motion, the phonons' mean energy is 20 meV, and so the Huang–Rhys factor is 26. That makes the band 0.24 eV wide at half its height in the cold, and 0.39 eV at 300 K. The two states' parabolas cross 0.86 eV up, which is the classical barrier to capture without light. Any error in HSE06's gap passes into these energies. Stiff modes rule the phonons' mean energy, so the Huang–Rhys factor is a lower bound. In our tests in GaN, this method's emission peaks were 0.15 to 0.9 eV too low.", "These further numbers aren't settled. A state at a charge of 0 isn't counted, since this method can't put a further, loosely held hole on the same footing as the trapped first one. If it is counted, then by r²SCAN+rVV10's own states, at 0, −1 and −2, without the trapped one, (0/−1) lies 0.37 eV above the valence-band top.", "These numbers aren't settled, and are only for information. With the Fermi level at the valence-band top, the formation energy came out at 4.00 eV or less at a charge of 0. A bound isn't a run's energy, but that of the next charge with a weakly bound carrier added.", "With the Fermi level less than 0.37 eV below the conduction-band bottom its energy is below zero, so it would form until it had pushed the Fermi level back.", "Only the nearest neighbours are listed, so longer bonds may be left out. HSE06 often makes so wide a gap too narrow, by a few tenths of an eV or, in the widest, by over 2 eV, so levels may lie further from one edge or both than is given, and one just inside the true gap may be missed. The edges' error also passes into the formation energies of charged states, and of those with a shallow or localised carrier."]}, "run_times": {"this_property": ["Our DFT code, r²SCAN single point, 2 runs (12 atoms): 14 s (30 k-points) and 31 s (108 k-points) on 4 vCPUs (Intel Xeon).", "Our DFT code, r²SCAN single point with band energies, 2 runs (12 atoms, 30 k-points): 10 s (bands at 51 k-points) and 17 s (bands at 77 k-points) on 16 vCPUs (Intel Xeon).", "Our DFT code, r²SCAN single point with band energies, 2 runs (12 atoms): 23 s (4×4×4 k-mesh, bands at 4 k-points) and 28 s (30 k-points, bands at 36 k-points) on 4 vCPUs (Intel Xeon).", "Our DFT code, HSE06 single point with band energies (12 atoms, 30 k-points, bands at 3 k-points): 3.1 min on 16 vCPUs (Intel Xeon).", "Our DFT code, r²SCAN DFPT Γ-point phonons, permittivity and Born charges with their ground state (12 atoms, 48 k-points, 4×4×4 k-mesh for the field's response in a reduced basis, 288-point k-mesh for the sum of the electric susceptibility): 9.8 min on 16 vCPUs (Intel Xeon).", "pydefect, finite-size charge corrections, 10 runs: 1 to 3 s each on 4 vCPUs (AMD EPYC), summing to 13 s.", "Its runs, timed or not, include those on the perfect crystal, and any on an element, but not those behind its hull of competing phases."]}}